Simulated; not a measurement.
{"formula": "Y2GeI2", "space_group": "R-3m", "property": "one free layer's structure and bands, and the energy to peel it off the crystal", "method": {"name": "r²SCAN+rVV10, with HSE06 for the gap that is marked so", "program": "dft", "known_error": "In our tests its exfoliation energies lay within the wide scatter of measurements for three crystals and 35% under the one measurement for a fourth, the gaps of 11 monolayers were on average a fifth narrower than tunnelling spectra give on a substrate (which itself narrows them), and the ionisation energies of three dichalcogenides were within 0.15 eV of the usual values on a substrate, so that with the narrow gaps their affinities came out 0.4 to 0.6 eV too large, while wide-gap BN's ionisation energy was 1.5 eV too small. Those tests were all without HSE06."}, "notes": ["The layer's other figures leave out spin–orbit coupling.", "The shortest contact between the crystal's layers is I–I.", "The layer was relaxed with about 14 Å of vacuum between its images, keeping its symmetry, and wasn't tested for distortions or unstable vibrations. Its cell is converged to about 0.3% by its stress, with any steps made between relaxations in fixed cells.", "The space group and the ground state are the bulk crystal's, as are the sizes of the errors in the later notes, though their warnings about the method hold for the layer too.", "The remaining notes are on the crystal's structure and ground state.", "With spin–orbit coupling a gap in r²SCAN+rVV10 is usually too narrow, so it needn't be nearer the real one than the gap without."], "caution": "Some of these results are doubtful; see the notes after them.", "structure": {"free_layer": {"layer_group_in_its_standard_setting": "p-3m1", "cell": {"a": 4.215, "b": 4.215, "gamma": 120.0}, "columns": ["element", "x", "y", "height_Å"], "atoms": [["Y", 0.6667, 0.3333, -1.553], ["Y", 0.3333, 0.6667, 1.553], ["Ge", 0.0, 0.0, 0.0], ["I", 0.3333, 0.6667, -3.557], ["I", 0.6667, 0.3333, 3.557]], "relaxed_in": "r²SCAN+rVV10"}, "bulk_crystal": {"cell": {"a": 4.215, "c": 31.629}, "sites": [["Y", "6c", 0, 0, 0.3824], ["Ge", "3a", 0, 0, 0], ["I", "6c", 0, 0, 0.221]], "relaxed_in": "r²SCAN+rVV10", "starting_structure": "a calculated one from the Materials Project"}}, "values": {"exfoliation_energy_meV_per_Å2": 13.9, "exfoliation_energy_meV_per_atom": 43, "layer_band_gap_eV": 0.42, "layer_gap_is_direct": false, "layer_least_direct_gap_eV": 0.81, "layer_valence_top_at": "Γ", "layer_conduction_bottom_at": "M", "layer_band_gap_hse06_eV": 0.61, "layer_band_gap_with_spin_orbit_eV": 0.31, "layer_ionisation_energy_eV": 4.73, "layer_electron_affinity_eV": 4.31, "layer_magnetic_order": "none", "layer_thickness_between_outermost_nuclei_Å": 7.11, "layer_strain_when_freed_percent": 0.0, "layer_spacing_in_the_crystal_Å": 10.54, "shortest_contact_between_layers_Å": 4.21}, "ground_state": {"method": "r²SCAN+rVV10", "program": "dft", "energy_above_hull_meV_per_atom": 0, "magnetic_order": "none"}, "notes_on_the_results": {"notes": ["Where the edges lie is less sure than the gap, since other valleys may come close.", "In HSE06, by the DFT code, at the same positions and without spin–orbit coupling, the layer's gap is 0.61 eV, indirect by 0.45 eV. The crystal's gap in HSE06 is 0.57 eV.", "In the DFT code's r²SCAN+rVV10, the layer's gap is 0.31 eV with spin–orbit coupling and 0.42 eV without.", "The remaining notes are on the crystal's structure and ground state.", "In r²SCAN+rVV10, a gap as narrow as this crystal's is often half the real one, or less."]}, "run_times": {"this_property": ["r²SCAN+rVV10 single point, 7 runs (5 atoms): from 6 s (36 k-points, cell with vacuum) to 13 s (256 k-points) on 4 vCPUs (AMD EPYC), summing to 60 s.", "r²SCAN+rVV10 relaxation in a fixed cell (5 atoms, 64 k-points, cell with vacuum, 4 steps): 8 s on 4 vCPUs (AMD EPYC).", "r²SCAN+rVV10 single point with band energies, 4 runs (5 atoms, 64 k-points, cell with vacuum): from 7 s to 12 s (both of those: bands at 33 k-points) on 4 vCPUs (AMD EPYC), summing to 36 s.", "HSE06 single point with band energies, 2 runs (5 atoms): 15 s (100 k-points, bands at 1 k-point) and 36 s (98 k-points, bands at 2 k-points, cell with vacuum) on 16 vCPUs.", "r²SCAN+rVV10+SOC single point with band energies, 2 runs (5 atoms, 36 k-points, cell with vacuum): 5 s (bands at 10 k-points) and 9 s (with a search for the band edges over many further k-points) on 16 vCPUs (AMD EPYC).", "Together these used 24 vCPU-minutes."]}}